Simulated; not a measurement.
{"formula": "KVO2(SO4)", "space_group": "P2_12_12_1", "property": "piezoelectric response", "method": {"name": "r²SCAN, from the Berry phases and stresses of strained cells, the Born charges and the vibrations at Γ, at 0 K", "program": "dft", "known_error": "In our tests of r²SCAN on three crystals like wurtzite, d₃₃ was 2 to 20% from the measured one, and a soft crystal's coefficients, or those whose electrons' and atoms' parts largely cancel, can be much further off."}, "notes": ["The coefficients are the independent ones of one domain, in Voigt's notation, with x along a and y in the plane of a and b. e is for a held strain, and d for a free crystal. Both change sign in the inverted crystal.", "The remaining notes are on the crystal's structure and ground state.", "In our tests on thirteen oxides of pentavalent V, the gap in r²SCAN was from 13% narrower than the measured one to 30% wider, and more often wider."], "caution": "Some of these results are doubtful; see the notes after them.", "structure": {"cell": {"a": 5.437, "b": 8.322, "c": 11.09}, "sites": [["K", "4a", 0.0286, 0.1911, 0.1388], ["V", "4a", 0.034, 0.6545, 0.9382], ["S", "4a", 0.0343, 0.0509, 0.7892], ["O", "4a", 0.0103, 0.9897, 0.4935], ["O", "4a", 0.0124, 0.1484, 0.8964], ["O", "4a", 0.1138, 0.8869, 0.8105], ["O", "4a", 0.1639, 0.2895, 0.49], ["O", "4a", 0.2, 0.5576, 0.7852], ["O", "4a", 0.2111, 0.1268, 0.6984]], "relaxed_in": "r²SCAN", "starting_structure": "a calculated one from the Materials Project"}, "values": {"largest_longitudinal_e_C_per_m2": 0.09, "largest_longitudinal_d_pC_per_N": 2.5, "largest_shear_d_pC_per_N": 5.0, "size_of_hydrostatic_d_pC_per_N": 0.0, "largest_longitudinal_g_mV_m_per_N": 29.2, "largest_thickness_coupling_k2_percent": 0.2, "largest_shear_thickness_coupling_k2_percent": 0.5, "largest_clamped_film_e31f_C_per_m2": 0.09, "largest_harvesting_figure_GPa": 0.11, "e_C_per_m2": {"e14": -0.07, "e25": -0.09, "e36": -0.07}, "d_pC_per_N": {"d14": -3.5, "d25": -4.5, "d36": -5.0}, "elastic_constants_GPa": {"C11": 53.9, "C12": 12.8, "C13": 27.5, "C22": 35.6, "C23": 25.8, "C33": 57.6, "C44": 19.9, "C55": 18.7, "C66": 14.4}}, "ground_state": {"method": "r²SCAN", "program": "dft", "energy_above_hull_meV_per_atom": 0, "magnetic_order": "none"}, "notes_on_the_results": {"notes": ["The longitudinal e is largest in size along (x, y, z) = (0.58, 0.58, 0.58), at −0.09 C/m². Of that, +0.11 comes from the electrons with the atoms held, and −0.20 from the atoms' shifts.", "A plate's most nearly longitudinal thickness vibration has a coupling k² of up to 0.2%, with the plate's normal along (x, y, z) = (0.55, 0.65, 0.53). Along it, the static permittivity with the cell held is 9.9, and the stiffness against stretching is 52 GPa. A shear thickness vibration's k² is up to 0.5%, with the normal along (x, y, z) = (0.00, 0.71, 0.70). Its motion is along (x, y, z) = (1.00, 0.00, 0.00), with an e of 0.08 C/m² in size and a stiffness at zero field of 16.6 GPa. The static permittivity along that normal is 8.0.", "In a film that its substrate holds in the plane, the transverse coefficient e₃₁,f, which is the charge on its faces for a stretch in the plane, is up to 0.09 C/m² in size, with the film's normal along (x, y, z) = (0.44, 0.78, 0.44). With that normal, e₃₁,f is +0.09 C/m² for a stretch along (x, y, z) = (0.75, −0.04, −0.66), against +0.03 for one across that. Of the +0.09, −0.07 comes from the electrons with the atoms held, and +0.16 from the atoms' shifts. The harvesting figure e₃₁,f²/ε is up to 0.11 GPa, with the normal along (x, y, z) = (0.40, 0.81, 0.44), where the film's relative permittivity is 9.3.", "In size, the largest longitudinal d is 2.5 pC/N, along (x, y, z) = (0.58, 0.58, 0.58). The largest voltage coefficient g of a plate with electrodes on its faces, which is d over the free crystal's permittivity, both along its normal, is 29.2 mV m/N, along (x, y, z) = (0.50, 0.59, 0.63). The largest shear coefficient of any cut is 5.0 pC/N in size, with the field along c, and the shear in the plane normal to the field. The crystal isn't polar, so an equal pressure on all sides gives no polarisation.", "No total e here reaches 0.1 C/m², and two programs' values can differ by 0.02 C/m², so e and the figures that follow from it are rough."]}, "run_times": {"this_property": ["r²SCAN DFPT Γ-point phonons, permittivity and Born charges with their ground state (36 atoms, 36 k-points, further k-points of its own for the field's response): 10 min on 16 vCPUs (Intel Xeon).", "r²SCAN single point with Berry-phase polarisation (36 atoms, 45 k-points): 45 s on 4 vCPUs (Intel Xeon).", "r²SCAN single point with Berry-phase polarisation, 6 runs (36 atoms, 45 k-points): 14 to 40 s each on 16 vCPUs (Intel Xeon), summing to 2.3 min.", "Together these used 3.4 vCPU-hours."]}}